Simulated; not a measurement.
{"formula": "Ca2Cu15Ga2", "space_group": "R-3m", "property": "Bader charges", "method": {"name": "r²SCAN, with Bader's analysis of the density", "program": "our DFT code", "known_error": "In our tests on over 100 crystals, our DFT code's and VASP's mean charges of an element differed by 0.01 e in the median, and by about 0.3 e at most, in perchlorates, where our DFT code's match a calculation with all the electrons."}, "notes": ["Sites are numbered by element in the order of the structure's list, and are given only where an element's atoms differ by 0.05 e or more.", "A Bader charge is not an oxidation state: in a salt it's usually smaller, and in an alloy it also counts how the atoms share the space.", "Our own script averages the atoms' charges, and gives any maximum of the density on a bond between two like atoms of a non-metal or metalloid to those atoms.", "Electrons between the atoms, as in an electride, count as an atom's unless the density has a maximum there."], "values": {"mean_charges_e": {"Ca": 1.4, "Cu": -0.2, "Ga": 0.1}, "charges_of_unlike_sites_e": {"Cu1": -0.2, "Cu2": -0.17, "Cu3": -0.24}, "mean_basin_volumes_Å3": {"Ca": 12.9, "Cu": 13.8, "Ga": 14.8}}, "structure": {"cell": {"a": 8.55, "c": 12.468}, "sites": [["Ca", "6c", 0, 0, 0.3481], ["Cu", "9d", 0.5, 0, 0.5], ["Cu", "18f", 0.2987, 0, 0], ["Cu", "18h", 0.1652, 0.8348, 0.1785], ["Ga", "6c", 0, 0, 0.1019]], "relaxed_in": "r²SCAN", "starting_structure": "a calculated one from the Alexandria database"}, "ground_state": {"method": "r²SCAN", "program": "our DFT code", "energy_above_hull_meV_per_atom": 37, "magnetic_order": "none"}, "run_times": {"this_property": ["Our DFT code, r²SCAN single point with Bader charges (19 atoms, 400 k-points): 36 s on 16 vCPUs (Intel Xeon)."]}}